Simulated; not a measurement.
{"formula": "Y5Mg4Al", "space_group": "P4/mmm", "property": "electric field gradients and quadrupole couplings", "method": {"name": "r²SCAN", "program": "dft", "known_error": "In our tests on 74 crystals, none a known magnet or with a U, 83 quadrupole couplings lay typically 10% from the measured ones, but small ones can be far off, and in four salts with nearly degenerate d orbitals Fe's Mössbauer splittings were mostly 1.6 to 3 times too large."}, "notes": ["The gradients are for atoms at rest. Vzz is the tensor's principal value of largest size. A coupling is the size of eQVzz/h, for the isotope's tabulated quadrupole moment Q (Stone, IAEA, INDC(NDS)-0833, 2021). A site's number counts its element's sites in the structure's order.", "The gradients are those of the magnetic state, whose order, uneven filling of the orbitals or slight distortion can give a site a gradient or an asymmetry that the structure's symmetry forbids. Where it makes a site's atoms differ, the largest is given. An NQR line leaves out the hyperfine field of that order, which would split it."], "caution": "The crystal's structure or ground state is in some doubt; see the notes after the results.", "structure": {"cell": {"a": 3.74, "c": 19.149}, "sites": [["Y", "1a", 0, 0, 0], ["Y", "2g", 0, 0, 0.2054], ["Y", "2g", 0, 0, 0.4089], ["Mg", "2h", 0.5, 0.5, 0.1029], ["Mg", "2h", 0.5, 0.5, 0.3065], ["Al", "1d", 0.5, 0.5, 0.5]], "relaxed_in": "r²SCAN", "starting_structure": "a calculated one from the Alexandria database"}, "values": {"sites": {"Y1": {"Vzz_1e21_V_per_m2": -0.92, "asymmetry": 0.0}, "Y2": {"Vzz_1e21_V_per_m2": -0.51, "asymmetry": 0.0}, "Y3": {"Vzz_1e21_V_per_m2": -0.52, "asymmetry": 0.0}, "Mg1": {"Vzz_1e21_V_per_m2": -0.11, "asymmetry": 0.0, "isotope": "25Mg", "quadrupole_coupling_size_MHz": 0.526, "highest_NQR_line_MHz": 0.158}, "Mg2": {"Vzz_1e21_V_per_m2": 0.36, "asymmetry": 0.0, "isotope": "25Mg", "quadrupole_coupling_size_MHz": 1.72, "highest_NQR_line_MHz": 0.515}, "Al": {"Vzz_1e21_V_per_m2": -1.07, "asymmetry": 0.0, "Vzz_axis": "along c", "isotope": "27Al", "quadrupole_coupling_size_MHz": 3.8, "highest_NQR_line_MHz": 1.14}}}, "ground_state": {"method": "r²SCAN", "program": "dft", "energy_above_hull_meV_per_atom": 9, "magnetic_order": "ferromagnetic", "kind_of_order_is_decided_in_this_method": false}, "notes_on_the_results": {"notes": ["By Löwdin's projections, Al's p orbital along the axis of Vzz holds 0.99 electrons, and the two across it 0.79 each on average. These counts move charge from anions to cations, so they compare only between sites with like neighbours, and to about 0.03 electron. In our tests an imbalance of under 0.2 electron followed the gradient poorly.", "At Y1, Y2, Y3, Mg1 and Mg2, a coarser mesh of k-points may change the gradient by up to a quarter, or by 0.04 × 10²¹ V/m² where it is small.", "The remaining notes are on the crystal's structure and ground state.", "The magnetic order is undecided, since the lowest states are too close to rank with confidence. DFT often gives a metal weak moments that the real one lacks, so this one's may not be real."]}, "run_times": {"this_property": ["r²SCAN single point with electric field gradients, 2 runs (10 atoms, spin-polarised): 41 s (864 k-points) and 51 s (1,452 k-points) on 16 vCPUs (AMD EPYC).", "r²SCAN single point (10 atoms, 507 k-points, spin-polarised): 26 s on 16 vCPUs (AMD EPYC).", "Together these used 31 vCPU-minutes."]}}